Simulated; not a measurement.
{"formula": "Li3ErSb2", "space_group": "P-3m1", "property": "Bader charges", "method": {"name": "r²SCAN, with Bader's analysis of the density", "program": "our DFT code", "known_error": "In our tests on ten compounds of lanthanides with 4f in the core, our DFT code's charge on the lanthanide was 0.03 to 0.08 e higher than VASP's, and no other element's differed by more."}, "notes": ["A Bader charge is not an oxidation state: in a salt it's usually smaller, and in an alloy it also counts how the atoms share the space.", "Our own script averages the atoms' charges, and gives any maximum of the density on a bond between two like atoms of a non-metal or metalloid to those atoms.", "Electrons between the atoms, as in an electride, count as an atom's unless the density has a maximum there.", "The values leave out spin–orbit coupling.", "The remaining notes are on the crystal's structure and ground state.", "Er is calculated as trivalent, with its 4f electrons held in the core, so their moment and levels are left out. Its PAW file is pslibrary's, regenerated with an added f projector that was set by agreement with VASP.", "The ground state's values with spin–orbit coupling are our DFT code's without it, plus the changes that VASP finds in r²SCAN, since our DFT code can't add it with our PAW files that hold 4f electrons in the core."], "caution": "The crystal's structure or ground state is in some doubt; see the notes after the results.", "structure": {"cell": {"a": 4.513, "c": 7.129}, "sites": [["Li", "1a", 0, 0, 0], ["Li", "2d", "1/3", "2/3", 0.1481], ["Er", "1b", 0, 0, 0.5], ["Sb", "2d", "1/3", "2/3", 0.7459]], "relaxed_in": "r²SCAN", "starting_structure": "a calculated one, made by putting other elements into a structure from the Materials Project or the Crystallography Open Database and relaxing it with the learned potential PET-OMat"}, "values": {"mean_charges_e": {"Li": 0.86, "Er": 1.68, "Sb": -2.13}, "mean_basin_volumes_Å3": {"Li": 3.8, "Er": 17.9, "Sb": 48.2}}, "ground_state": {"method": "r²SCAN", "program": "our DFT code", "energy_above_hull_meV_per_atom": 0, "magnetic_order_without_4f_moments": "none"}, "notes_on_the_results": {"notes": ["The remaining notes are on the crystal's structure and ground state.", "The ground state's bands, in r²SCAN, touch or overlap only slightly, and that functional can close a real gap."]}, "run_times": {"this_property": ["Our DFT code, r²SCAN single point with Bader charges (6 atoms, 847 k-points): 15 s on 4 vCPUs (Intel Xeon)."]}}